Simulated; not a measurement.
{"formula": "Pt3Sn4", "space_group": "R-3m", "property": "electric field gradients and quadrupole couplings", "method": {"name": "r²SCAN", "program": "dft", "known_error": "These runs use's own PAW data, which differ from the ground state's."}, "notes": ["The gradients are for atoms at rest. Vzz is the tensor's principal value of largest size. A site's number counts its element's sites in the structure's order.", "Spin–orbit coupling is left out, which can move the gradients at and beside Pt and Sn. In our tests it moved some heavy elements' by next to nothing, and Bi's in Bi₂Se₃ by over half."], "caution": "Some of these results are doubtful; see the notes after them.", "values": {"sites": {"Pt1": {"Vzz_1e21_V_per_m2": -21.2, "asymmetry": 0.0, "Vzz_axis": "along c (towards a neighbouring Pt)"}, "Pt2": {"Vzz_1e21_V_per_m2": -9.76, "asymmetry": 0.0, "Vzz_axis": "along c (along its bonds to Pt and Sn)"}, "Sn1": {"Vzz_1e21_V_per_m2": 5.1, "asymmetry": 0.0}, "Sn2": {"Vzz_1e21_V_per_m2": 10.1, "asymmetry": 0.0}}}, "structure": {"cell": {"a": 4.296, "c": 27.932}, "sites": [["Pt", "3a", 0, 0, 0], ["Pt", "6c", 0, 0, 0.0985], ["Sn", "6c", 0, 0, 0.1999], ["Sn", "6c", 0, 0, 0.3799]], "relaxed_in": "r²SCAN", "starting_structure": "a calculated one from the Alexandria database"}, "ground_state": {"method": "r²SCAN", "program": "dft", "energy_above_hull_meV_per_atom": 14, "magnetic_order": "none"}, "notes_on_the_results": {"notes": ["By Löwdin's projections in the DFT code, Pt1's d orbitals hold 9.07 electrons, and dxy + dx²−y² − (dxz + dyz)/2 − dz² is +0.03, with z along the axis of Vzz; Pt2's d orbitals hold 9.05 electrons, and dxy + dx²−y² − (dxz + dyz)/2 − dz² is +0.05, with z along the axis of Vzz. These counts move charge from anions to cations, so they compare only between sites with like neighbours, and to about 0.03 electron. A positive imbalance makes Vzz more positive, but uneven p orbitals, which aren't counted, often outweigh it.", "The gradient at Pt1 and Pt2 is what is left of large parts that cancel.", "At Sn1 and Sn2, a coarser mesh of k-points may change the gradient by up to a quarter, or by 0.04 × 10²¹ V/m² where it is small.", "We haven't compared a gradient at Pt1 and Pt2 with measurement, so the known error doesn't cover it."]}, "run_times": {"this_property": ["r²SCAN single point with electric field gradients (7 atoms, 3,200 k-points): 2.0 min on 4 vCPUs (Intel Xeon).", "r²SCAN single point with electric field gradients on a coarser k-mesh as a check (7 atoms, 1,350 k-points): 24 s on 4 vCPUs (Intel Xeon).", "r²SCAN single point (7 atoms, 722 k-points): 18 s on 4 vCPUs (AMD EPYC).", "Together these used 11 vCPU-minutes."]}}